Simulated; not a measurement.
{"formula": "CoSO4", "space_group": "Pmn2_1", "property": "orbital make-up of the electronic states", "method": {"name": "r²SCAN+U (U = 2.3 eV on Co), with Löwdin's projections of the states", "program": "our DFT code", "known_error": "In our tests on eleven compounds of Cr to Ni, VASP's U, which acts on other orbitals than our DFT code's, gave the d states 1 to 9 points more of the valence edge, in one made the lowest empty state another band's, and moved the d states' centre up by up to 0.4 eV and the anion's p down by up to 0.6 in the five where those were compared, while another choice of orbitals often changes a share by 10 to 60% of itself."}, "notes": ["Our DFT code projects the states on free atoms' orbitals, made orthogonal by Löwdin's method, and our own script averages over energy, so counts and shares are approximate.", "A shell's centre is the mean energy of the middle 80% of its filled states, over all its element's atoms, and its marks are the means around their 10% and 90% points. Its count includes its share of the bonds, so a formally empty shell has one too.", "What a shell has below the lowest energy that is counted, as in the 2s bands of N, O and F, is left out, so its count can be short.", "Energies are from the valence-band top, and states are counted down to −12 eV. A shell may have gaps between its marks, so its centre is a mean and needn't be a level. Weight in a distant band can pull a mark far out, and the centre too.", "The U lowers the filled states of the shell that it acts on and raises the empty ones, so these figures depend on its size.", "The shares of the highest filled and the lowest empty state are means over any states that are degenerate with them. Those within 0.3 eV can differ, since a flatter band nearby can outweigh that state.", "The rest of the states lies in shells that aren't named, such as most elements' outer s, or in no orbital, as between the atoms. Most metals' empty p shells aren't projected on, so their neighbours' counts and shares take in part of that weight.", "The remaining notes are on the crystal's structure and ground state.", "In our tests on oxides, the gap in r²SCAN with a U missed measured ones by 0.5 eV on average, and was about as often too wide as too narrow.", "r²SCAN+U can choose the wrong magnetic order, or give one to a crystal that really has none."], "caution": "The crystal's structure or ground state is in some doubt; see the notes after the results.", "structure": {"cell": {"a": 5.904, "b": 4.708, "c": 4.676}, "sites": [["Co", "2a", 0, 0.0868, 0], ["S", "2a", 0, 0.6694, 0.4293], ["O", "2a", 0, 0.3736, 0.3403], ["O", "2a", 0, 0.6983, 0.74], ["O", "4b", 0.1989, 0.8238, 0.2995]], "relaxed_in": "r²SCAN+U (U = 2.3 eV on Co)", "starting_structure": "a calculated one from the Open Quantum Materials Database"}, "values": {"filled_shells": {"Co 3d": {"electrons_per_atom": 7.2, "centre_eV": -2.6, "lower_mark_eV": -5.3, "upper_mark_eV": -0.5}, "S 3p": {"electrons_per_atom": 1.2, "centre_eV": -6.93, "lower_mark_eV": -7.8, "upper_mark_eV": -3.6}, "O 2p": {"electrons_per_atom": 4.9, "centre_eV": -3.75, "lower_mark_eV": -7.8, "upper_mark_eV": -1.0}}, "shares_within_0.3_eV_of_the_valence_band_top_percent": {"Co 3d": 60, "O 2p": 39, "the rest": 1}, "shares_within_0.3_eV_of_the_conduction_band_bottom_percent": {"Co 3d": 94, "O 2p": 3, "the rest": 2}, "shares_of_the_highest_filled_state_percent": {"Co 3d": 59, "O 2p": 40, "the rest": 1}, "shares_of_the_lowest_empty_state_percent": {"Co 3d": 95, "O 2p": 2, "the rest": 2}}, "ground_state": {"method": "r²SCAN+U", "program": "our DFT code", "energy_above_hull_meV_per_atom": 38, "magnetic_order": "antiferromagnetic"}, "notes_on_the_results": {"notes": ["The remaining notes are on the crystal's structure and ground state.", "The crystal lies 38 meV per atom above another structure of this formula, one from the Materials Project in space group Cmcm.", "The electrons with a U may settle in several states, and this is the lowest that a search found in this cell."]}, "run_times": {"this_property": ["Our DFT code, r²SCAN+U single point with density of states (24 atoms, 96 k-points, 768-point k-mesh for the density of states, spin-polarised): 2.1 min on 16 vCPUs (AMD EPYC)."]}}